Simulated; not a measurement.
{"formula": "TlTaS3", "space_group": "Pnma", "property": "point defect", "of": {"defect": "W on Ta's site"}, "method": {"name": "r²SCAN supercell at one k-point, searched from several starting structures in PBEsol, corrected for its size, and set against HSE06's band edges", "program": "VASP 6.6.1, with our DFT code for the band edges and the permittivity, and pydefect 0.10.1 for the correction"}, "notes": ["Charges from +1 to −1 were calculated, in a supercell of 60 atoms whose images lie 10.0 Å apart. There, at one mean-value k-point, away from Γ, VASP relaxed eleven defect structures with PBEsol, and then, with r²SCAN, the best at each charge that the defect held. A relaxation stops, often at its first step in the second functional, once it is predicted to gain under 4 meV more in the first or 8 meV in the second, and that gain is counted. One that runs out of steps may have up to 50 meV left. The size correction (after Kumagai and Oba) uses a static permittivity of 20 to over 200 by axis.", "Where W has a partly filled d or f shell, its levels are less sure, since r²SCAN misplaces such a shell.", "Spin–orbit coupling is left out, though it is strong in the 5d shell of W, so any level or spin that involves that shell is less sure."], "caution": "Some of these results are doubtful; see the notes after them.", "values": {"host_band_gap_eV": 1.09, "stable_charges": [1, 0, -1], "transition_levels": [{"charges": "+1/0", "above_valence_band_eV": 0.73, "below_conduction_band_eV": 0.36, "kind": "electron localised at the defect"}, {"charges": "0/-1", "above_valence_band_eV": null, "below_conduction_band_eV": null}], "formation_energy_with_fermi_level_at_valence_band_top_eV": {"+1": 0.37, "0": 1.1, "-1": 2.14}, "formation_energy_with_fermi_level_in_mid_gap_eV": 0.91, "growth_for_these_energies": {"favours_the_defect": "most", "chemical_potentials_from_elements_at_0_K_eV": {"W": -2.62, "Ta": -3.8}, "in_equilibrium_with": ["solid Tl₃TaS₄ (structure by analogy)", "solid WS₂ from the Materials Project", "solid Tl₄Ta₂S₁₁ from the Materials Project"]}, "unpaired_electrons": {"+1": 0, "0": 1, "-1": 0}, "capture_of_a_carrier": {"charge_before": 0, "captures": "hole", "zero_phonon_line_eV": 0.73, "relaxation_energy_eV": 0.35, "mean_phonon_energy_meV": 25, "huang_rhys_factor": 14.0, "classical_barrier_to_nonradiative_capture_eV": 0.11, "emission_peak_if_radiative_eV": 0.38, "emission_width_at_300_K_eV": 0.33}}, "structure": {"cell": {"a": 9.34, "b": 3.519, "c": 14.456}, "sites": [["Tl", "4c", 0.0253, 0.25, 0.1726], ["Ta", "4c", 0.3389, 0.25, 0.9305], ["S", "4c", 0.2461, 0.25, 0.7875], ["S", "4c", 0.3082, 0.25, 0.5], ["S", "4c", 0.479, 0.25, 0.0982]], "relaxed_in": "r²SCAN", "starting_structure": "a measured one from the Crystallography Open Database"}, "ground_state": {"method": "r²SCAN", "program": "our DFT code", "energy_above_hull_meV_per_atom": 0, "magnetic_order": "none"}, "notes_on_the_results": {"notes": ["Aligned by the mean electrostatic potential, HSE06's valence-band top lies 0.21 eV below r²SCAN's, and its conduction-band bottom 0.16 eV above r²SCAN's, whose gap is 0.73 eV with the supercell's settings. These values leave out spin–orbit coupling, which hardly changes the ground state's gap. Unless it is said below, a deep level stays put while those edges move, so its depth changes by that edge's shift.", "At the level (+1/0) the electron is localised on a single W (one with 6 S neighbours). Its energy is taken from the orbital that it fills, in the distorted cell with that orbital empty, since r²SCAN would spread it out, and moves with the conduction-band bottom from r²SCAN to HSE06. The level (0/−1) isn't settled, since if the localised electron comes out too deep, it comes out too near the conduction band. The crossing (+1/−1) doesn't depend on that, and lies 0.89 eV above the valence-band top.", "At a charge of +1, it has 5 S at 2.16 to 2.57 Å, where Ta had 5 S at 2.24 to 2.48 Å. At a charge of −1, it has 5 S at 2.15 to 2.49 Å, where Ta had 5 S at 2.24 to 2.48 Å. At a charge of 0 the defect has the localised electron. 54% of its orbital is on one W, with 10% on one Ta nearby. The W's 6 bonds to S, of 2.16 to 2.68 Å, change by between −0.10 and +0.12 Å.", "At a charge of 0 the defect can capture a hole from the valence-band top, which frees 0.73 eV. The atoms then move, by 5.2 amu^½ Å in mass-weighted distance, and give 0.35 eV to phonons, so the emission peaks at 0.38 eV. Of that relaxation, 0.18 eV is the correction for the cell's size, mostly for the ions' polarisation beyond it. The motion and its forces are only those within the cell. By the forces that set off that motion, the phonons' mean energy is 25 meV, and so the Huang–Rhys factor is 14. That makes the band 0.22 eV wide at half its height in the cold, and 0.33 eV at 300 K. The two states' parabolas cross 0.11 eV up, which is the classical barrier to capture without light. Any error in HSE06's gap passes into these energies. Stiff modes rule the phonons' mean energy, so the Huang–Rhys factor is a lower bound. This isn't the light of a transition within W's own d or f shells, which wasn't calculated. In our tests in GaN, this method's emission peaks were 0.15 to 0.9 eV too low.", "These numbers aren't settled, and are only for information. Counted from the valence-band top, the runs put the level (0/−1) at 1.04 eV.", "The charge 0 is stable by only 0.15 eV, which is within this method's error, so it may not be stable at all. Each charge's spin was chosen at a k-point that splits degenerate levels, and in PBEsol unless another came close there, so a higher one may be the true one. Only the nearest neighbours are listed, so longer bonds may be left out.", "The remaining notes are on the crystal's structure and ground state.", "Without spin–orbit coupling, a narrow gap in r²SCAN of a compound of Sb, Te, Hg or Tl can be too wide as well as too narrow."], "on_the_method": {"known_error": "Twenty donors' levels were 0.15 eV from measured ones on average, but the seven deeper than 0.1 eV were 0.4 off and the worst 1.4; formation energies were 0.5 eV off for Schottky and Frenkel pairs, nearly all in halides, and a like calculation of neutral oxygen vacancies was 0.8 eV off."}}, "run_times": {"this_property": ["Our DFT code, r²SCAN single point (20 atoms, 20 k-points): 9 s on 4 vCPUs (AMD EPYC).", "Our DFT code, r²SCAN single point (20 atoms, 84 k-points): 19 s on 4 vCPUs (AMD EPYC).", "Our DFT code, HSE06 single point with band energies (20 atoms, 32 k-points, bands at 3 k-points): 2.1 min on 32 vCPUs (AMD EPYC).", "Our DFT code, HSE06 single point (20 atoms, 32 k-points): 93 s on 32 vCPUs (AMD EPYC).", "Our DFT code, r²SCAN single point with band energies (20 atoms, 48 k-points, bands at 4 k-points): 17 s on 4 vCPUs (AMD EPYC).", "Our DFT code, r²SCAN DFPT Γ-point phonons, permittivity and Born charges with their ground state (20 atoms, 84 k-points, 384-point k-mesh for the density and further k-points of its own for the field's response): 4.6 min on 16 vCPUs (AMD EPYC).", "Our DFT code, r²SCAN DFPT Γ-point phonons with their ground state (20 atoms, 330 k-points): 4.2 min on 16 vCPUs (AMD EPYC).", "pydefect, finite-size charge corrections, 16 runs: 2 to 5 s each on 4 vCPUs, summing to 58 s.", "Its runs, timed or not, include those on the perfect crystal, and any on an element, but not those behind its hull of competing phases."]}}